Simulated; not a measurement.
{"formula": "AgRh(SO4)2", "space_group": "C2/m", "property": "surface energy and band edges", "of": {"face": "(1 0 1)", "termination": "O, with 3 O at 0.10 Å beneath it as cut"}, "method": {"name": "r²SCAN on a slab, with HSE06 for the band edges that are marked so", "program": "dft", "known_error": "In our tests on ten faces, ionisation energies were on average 0.4 eV off in HSE06 and 0.8 in r²SCAN, and up to 1.1 and 1.7 too low (MgO), and seven faces' affinities 0.3 and 0.4 eV off on average, and up to 0.9 and 1.2; the surface energy is untested."}, "notes": ["The band edges are the crystal's own, and leave out the face's states in the gap.", "The cut breaks 7.0 Ag–O (2.54 Å) and 3.5 Rh–O (2.02 Å) bonds per nm², for the two new faces together.", "The slab is bare and stoichiometric. A learned potential (PET-OMat) chose its cut and starting positions, from which r²SCAN relaxed it, with its middle held. A reconstruction may have been missed.", "The remaining notes are on the crystal's structure and ground state.", "r²SCAN puts Cu's and Ag's filled d levels too high, so such a compound's gap is typically 0.8 to 1.5 eV too narrow, and can close."], "structure": {"cell": {"a": 7.941, "b": 5.17, "c": 7.276, "beta": 93.01}, "sites": [["Ag", "2a", 0, 0, 0], ["Rh", "2c", 0, 0, 0.5], ["S", "4i", 0.3664, 0, 0.7134], ["O", "4i", 0.2534, 0, 0.5452], ["O", "4i", 0.2878, 0, 0.8874], ["O", "8j", 0.0211, 0.2646, 0.2943]], "relaxed_in": "r²SCAN", "starting_structure": "a calculated one from the Materials Project", "slab": {"atoms": 72, "thickness_A": 15.7, "surface_cell": {"a": 5.17, "b": 11.05, "gamma": 90.0}}}, "values": {"surface_energy_J_per_m2": 0.53, "ionisation_energy_eV": 7.14, "electron_affinity_eV": 5.55, "ionisation_energy_hse06_eV": 8.17, "electron_affinity_hse06_eV": 5.08, "gap_at_face_eV": 0.63, "filled_surface_states_above_valence_top_eV": 0.19, "empty_surface_states_below_conduction_bottom_eV": 0.78, "tensile_surface_stress_averaged_over_directions_N_per_m": 0.9, "outer_atoms_move_out_from_slab_middle_A": {"O": 0.12}}, "ground_state": {"method": "r²SCAN", "program": "dft", "energy_above_hull_meV_per_atom": 0, "magnetic_order": "none"}, "run_times": {"this_property": ["The learned potential PET-OMat, first guess at the structure, which DFT may not use (12 atoms): 7 s on 4 vCPUs (Intel Xeon).", "The learned potential PET-OMat, screening and relaxations of candidate slabs, 3 runs (at most 128 atoms): from 66 s (1 face) to 9.1 min (12 faces) on 16 vCPUs, summing to 13 min.", "r²SCAN relaxation in a fixed cell, 6 runs (cell with vacuum): from 49 s (72 atoms, 8 k-points, 7 steps) to 1.7 min (60 atoms, 20 k-points, 8 steps) on 16 vCPUs (Intel Xeon), summing to 6.5 min.", "r²SCAN single point, 10 runs: from 16 s (24 atoms, 60 k-points) to 77 s (60 atoms, 24 k-points, cell with vacuum) on 16 vCPUs (Intel Xeon), summing to 6.4 min.", "r²SCAN single point, 2 runs (12 atoms): 19 s (192 k-points) and 27 s (234 k-points) on 4 vCPUs (Intel Xeon).", "r²SCAN single point with band energies, 3 runs (cell with vacuum): from 70 s (72 atoms, 15 k-points, bands at 29 k-points) to 85 s (72 atoms, 18 k-points, bands at 18 k-points) on 16 vCPUs (Intel Xeon), summing to 3.8 min.", "r²SCAN single point with band energies, 2 runs (12 atoms, bands at 1 k-point): 8 s (64 k-points) and 8 s (48 k-points) on 4 vCPUs (Intel Xeon).", "HSE06 single point with band energies (12 atoms, 64 k-points, bands at 5 k-points): 37 s on 16 vCPUs (Intel Xeon).", "HSE06 single point, 3 runs (cell with vacuum): from 2.1 min (48 atoms, 6 k-points) to 4.2 min (48 atoms, 8 k-points) on 16 vCPUs (Intel Xeon), summing to 8.9 min.", "Together these used 10 vCPU-hours.", "These runs were for 3 cuts of its faces together."]}}